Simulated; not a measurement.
{"material": "amorphous SiO₂/largely crystalline HfO₂ with an oxide layer of 50% Tm and 50% Y", "family": "dipole layers between amorphous silica and largely crystalline hafnia", "design": {"dopant": "Y", "codopant": "Tm", "share": 50}, "added_cations_1e14_per_cm2": {"Tm": 3.63, "Y": 3.63}, "method": "Learned potentials made this structure. NEP89 quenched the two films, and PET-MAD relaxed them, and then, with every mass set to 25 u, melted the middle of the stack at 5000 K, held it at 3200 K for 4.5 ps, cooled it to 1400 K in 9 ps and then to 100 K, and relaxed it. r²SCAN in our DFT code at 500 eV (PAW, Γ point, dipole correction) then relaxed it for up to 12 steps, towards 0.12 eV/Å. Atoms tagged 0 stayed where the potentials put them, and those tagged 2 moved as one body. The undoped stacks' and crystalline oxides' values were calculated beforehand in our DFT code, with the same PAW files. A threshold shift is the vacuum step of a blank, which is the same stack with a layer of HfO₂, less this stack's. The learned potential is poor for open 4f shells, so it melted Lu in place of Tm, and only the DFT relaxation tells the two apart. There Tm is trivalent, with its 4f electrons held in the core, so their levels are left out of the gap.", "check_against_measurements": "This method missed its check: for six elements, differences between mean shifts were 0.32 V off, where 0.25 was allowed and predicting no change gives 0.44. That supports a large change's direction, and not its size. The other quantities are unchecked. No measured shift was compared for Tm. Measured with Y alone, in other stacks: −0.14 V for 0.1 nm of its oxide, and −0.22 V for 0.7 nm (Zheng et al., IEEE Transactions on Electron Devices, 2022).", "limits": "There is no silicon channel, gate metal or fixed charge, and the layer was put at the interface by hand. The potentials have no explicit long-range electrostatics. PET-MAD's energies favour large dipoles more than r²SCAN's do, so it probably exaggerates differences between layers. The slab's free faces can set its gap. The melt's height is fixed by an assumed volume for each oxide, which the added thickness mostly repeats.", "note": "This is one small glass. Its step scatters from glass to glass by 0.6 to 1.2 V, depending on the layer, so only the mean of many is a prediction. A state's shares are as our DFT code divides it among the atoms, and another division would give other shares.", "caution": "Some of these results are doubtful; see the notes after them.", "zero_of_the_shifts": "The blank only adds HfO₂ to HfO₂, which should shift nothing, yet its vacuum step lies 0.26 ± 0.05 V from that of the stack with no layer, for an unknown cause. So the zero of these shifts is unsure by about that much, and those from the blank were mostly more negative than the measured ones.", "threshold_shift_of_all_cells_V": {"mean": -0.305, "standard_error": 0.077, "cells": 127, "mean_from_the_stack_with_no_layer": -0.043}, "r2SCAN": {"vacuum_step_hafnia_less_silica_eV": -1.443, "slab_gap_eV": 4.085, "highest_filled_state_shares": {"Si": 0.02, "O": 0.95, "Hf": 0.02, "Tm": 0.01, "Y": 0.0}, "lowest_empty_state_shares": {"Si": 0.0, "O": 0.39, "Hf": 0.6, "Tm": 0.0, "Y": 0.0}, "threshold_shift_V": -0.101, "largest_force_left_eV_per_angstrom": 0.071, "dopants": {"Tm": {"effective_coordination_number": 5.86, "oxygen_bond_angstrom": 2.263, "share_of_its_oxygens_on_Si": 0.41, "share_of_its_oxygens_on_Hf": 0.64}, "Y": {"effective_coordination_number": 5.7, "oxygen_bond_angstrom": 2.311, "share_of_its_oxygens_on_Si": 0.6, "share_of_its_oxygens_on_Hf": 0.45}}, "Si_O_Si_bridges": 40, "oxygens_on_one_Si": 16, "O_O_bonds": 0}, "structure_from_the_learned_potentials": {"cell_angstrom": [10.5, 10.5, 29.0], "elements": "Si O Si Si Si O O O O Si O O Si O O O O O Si O O Si O O Si Si O Si O Si O O O O Si O O Si O Si O O O Si Si O Si Si Si O Si O O O Si O O O O O O O O Si O O O O O Si O O Hf O Hf O O O O O O Hf O O O Hf Hf O Hf O O Hf Hf Hf O O Hf O Hf O O Hf Hf Hf O Hf O O O Hf O O Hf Hf Hf O O O O O O Hf O O Hf O O O O O O O O O O Hf O O Hf Hf O O O O Tm Tm Y O Y Tm O O O Y Y O O O O Tm O O O O", "tags": "00001001110001000001110011011001110110111000011011000011100110111100100022121212221221212222211121112112212222112212212112211122222111111211111111111111111111111111", "positions_angstrom": [[8.664, 9.329, 6.197], [10.185, 8.838, 6.136], [7.684, 6.596, 6.05], [7.259, 2.282, 8.476], [9.25, 8.115, 11.006], [2.057, 10.131, 6.118], [5.978, 1.662, 7.682], [4.234, 7.011, 12.118], [3.603, 9.253, 12.862], [2.813, 2.393, 9.038], [9.453, 3.037, 5.203], [3.985, 9.291, 7.593], [4.941, 5.082, 6.223], [0.254, 7.889, 10.385], [10.035, 4.465, 7.452], [1.264, 8.725, 8.182], [8.048, 9.364, 7.717], [1.68, 3.224, 8.249], [7.469, 8.053, 8.516], [4.788, 0.83, 14.489], [3.104, 7.818, 9.541], [1.348, 0.872, 11.17], [6.226, 5.941, 5.707], [8.746, 0.332, 5.586], [5.29, 4.362, 9.113], [4.521, 5.412, 11.72], [8.416, 2.32, 7.36], [8.767, 0.871, 10.977], [4.191, 3.194, 9.259], [5.539, 1.998, 6.136], [4.389, 0.881, 5.866], [10.123, 8.955, 16.708], [3.091, 4.636, 11.567], [7.861, 1.35, 9.691], [3.386, 0.126, 6.907], [2.317, 1.979, 10.506], [0.858, 4.984, 9.978], [2.026, 5.938, 6.07], [8.914, 9.715, 11.249], [4.797, 8.586, 11.948], [6.779, 3.714, 9.039], [6.88, 1.986, 5.214], [7.811, 8.13, 5.449], [4.512, 8.522, 8.894], [0.859, 4.606, 8.366], [8.135, 1.31, 12.368], [8.104, 3.674, 15.358], [1.22, 8.806, 6.56], [1.489, 4.992, 11.521], [5.232, 5.451, 10.276], [9.922, 4.499, 5.823], [8.8, 5.603, 5.428], [1.813, 5.718, 7.671], [5.887, 7.891, 8.376], [9.96, 8.517, 15.135], [0.52, 4.032, 12.43], [6.218, 8.572, 12.741], [4.932, 5.23, 7.827], [3.539, 5.602, 5.605], [1.777, 9.928, 10.556], [1.436, 6.372, 12.414], [0.9, 5.006, 5.307], [4.978, 9.134, 10.403], [1.613, 8.54, 9.721], [8.048, 7.784, 9.968], [8.96, 7.234, 12.331], [4.967, 3.49, 5.912], [1.839, 7.519, 5.817], [8.443, 7.775, 15.106], [8.409, 1.913, 5.789], [7.998, 6.759, 7.664], [3.024, 1.074, 8.151], [6.222, 5.353, 22.271], [7.334, 3.604, 21.981], [7.504, 0.345, 19.698], [10.055, 0.101, 21.783], [5.856, 6.9, 17.831], [7.664, 1.854, 23.795], [5.567, 4.916, 12.786], [4.855, 1.851, 23.747], [10.054, 3.596, 21.779], [3.558, 0.101, 23.37], [1.6, 0.995, 12.784], [2.086, 0.1, 21.978], [7.335, 0.106, 21.981], [2.969, 0.247, 14.227], [0.97, 1.85, 22.26], [6.068, 1.751, 20.155], [0.972, 8.851, 22.262], [2.414, 8.852, 23.792], [2.413, 1.853, 23.786], [8.81, 3.601, 23.368], [0.972, 5.35, 22.261], [10.212, 3.434, 19.658], [3.105, 4.022, 16.78], [9.058, 1.554, 19.346], [6.223, 8.855, 22.269], [9.272, 2.6, 15.118], [10.184, 7.074, 19.601], [6.05, 5.439, 20.166], [4.806, 0.104, 21.787], [4.598, 3.914, 19.62], [1.363, 5.128, 16.862], [8.809, 0.103, 23.37], [7.666, 5.352, 23.797], [5.907, 1.106, 16.086], [10.108, 1.852, 23.739], [4.856, 5.352, 23.745], [2.084, 7.101, 21.979], [6.22, 1.854, 22.27], [4.144, 0.958, 17.183], [0.535, 5.305, 20.152], [3.558, 7.1, 23.371], [3.556, 3.601, 23.37], [0.109, 0.126, 19.517], [10.053, 7.1, 21.779], [4.856, 8.85, 23.742], [8.471, 6.933, 18.6], [2.413, 5.351, 23.791], [9.935, 9.754, 14.126], [5.624, 4.131, 17.898], [8.812, 7.101, 23.37], [7.666, 8.857, 23.796], [0.907, 1.842, 20.23], [2.435, 2.05, 17.377], [0.753, 6.775, 17.956], [4.805, 7.101, 21.786], [10.108, 5.349, 23.736], [4.805, 3.601, 21.787], [2.085, 3.603, 21.974], [10.108, 8.846, 23.738], [6.712, 2.821, 15.548], [6.484, 0.096, 18.038], [6.084, 8.996, 20.138], [2.773, 6.624, 16.408], [4.866, 7.329, 19.589], [0.8, 8.761, 20.072], [7.334, 7.104, 21.986], [7.362, 5.246, 18.372], [4.496, 5.608, 16.801], [0.807, 3.438, 17.914], [8.905, 9.467, 19.161], [2.602, 9.194, 15.387], [3.615, 8.712, 18.846], [10.129, 5.834, 13.587], [4.475, 0.274, 19.285], [7.892, 8.707, 17.194], [0.748, 4.634, 15.098], [7.879, 9.996, 13.51], [1.887, 8.604, 17.344], [0.592, 7.389, 14.773], [8.204, 4.834, 14.168], [1.479, 0.283, 18.057], [2.802, 7.338, 14.116], [6.754, 6.451, 13.706], [7.165, 10.176, 15.587], [8.22, 4.602, 16.714], [5.031, 6.384, 15.085], [8.471, 4.234, 19.544], [0.518, 2.619, 14.091], [3.702, 5.639, 19.045], [10.331, 1.298, 10.764], [3.459, 2.323, 19.225], [2.002, 1.685, 15.396]]}, "structure_after_r2SCAN": {"cell_angstrom": [10.5, 10.5, 29.0], "elements": "Si O Si Si Si O O O O Si O O Si O O O O O Si O O Si O O Si Si O Si O Si O O O O Si O O Si O Si O O O Si Si O Si Si Si O Si O O O Si O O O O O O O O Si O O O O O Si O O Hf O Hf O O O O O O Hf O O O Hf Hf O Hf O O Hf Hf Hf O O Hf O Hf O O Hf Hf Hf O Hf O O O Hf O O Hf Hf Hf O O O O O O Hf O O Hf O O O O O O O O O O Hf O O Hf Hf O O O O Tm Tm Y O Y Tm O O O Y Y O O O O Tm O O O O", "tags": "00001001110001000001110011011001110110111000011011000011100110111100100022121212221221212222211121112112212222112212212112211122222111111211111111111111111111111111", "positions_angstrom": [[8.664, 9.329, 6.197], [10.185, 8.838, 6.136], [7.684, 6.596, 6.05], [7.259, 2.282, 8.476], [9.23, 8.239, 10.99], [2.057, 10.131, 6.118], [5.978, 1.662, 7.682], [4.225, 7.126, 12.024], [3.527, 9.382, 12.766], [2.853, 2.416, 9.008], [9.453, 3.037, 5.203], [3.985, 9.291, 7.593], [4.941, 5.082, 6.223], [0.244, 7.997, 10.408], [10.035, 4.465, 7.452], [1.264, 8.725, 8.182], [8.048, 9.364, 7.717], [1.68, 3.224, 8.249], [7.469, 8.053, 8.516], [4.558, 1.115, 14.186], [3.115, 7.779, 9.523], [1.377, 0.876, 10.987], [6.226, 5.941, 5.707], [8.746, 0.332, 5.586], [5.316, 4.382, 9.111], [4.475, 5.496, 11.683], [8.416, 2.32, 7.36], [8.927, 0.974, 10.878], [4.231, 3.202, 9.23], [5.539, 1.998, 6.136], [4.389, 0.881, 5.866], [9.83, 9.168, 16.63], [3.051, 4.727, 11.472], [7.828, 1.424, 9.753], [3.386, 0.126, 6.907], [2.402, 2.008, 10.494], [0.816, 5.064, 9.934], [2.026, 5.938, 6.07], [8.865, 9.839, 11.182], [4.738, 8.721, 11.887], [6.802, 3.737, 9.006], [6.88, 1.986, 5.214], [7.811, 8.13, 5.449], [4.512, 8.522, 8.894], [0.859, 4.606, 8.366], [8.692, 1.536, 12.371], [7.848, 3.88, 15.189], [1.22, 8.806, 6.56], [1.452, 5.05, 11.465], [5.263, 5.468, 10.276], [9.922, 4.499, 5.823], [8.8, 5.603, 5.428], [1.813, 5.718, 7.671], [5.887, 7.891, 8.376], [9.694, 8.572, 15.113], [0.427, 4.078, 12.277], [6.164, 8.747, 12.663], [4.932, 5.23, 7.827], [3.539, 5.602, 5.605], [1.897, 9.938, 10.47], [1.388, 6.424, 12.373], [0.9, 5.006, 5.307], [4.938, 9.239, 10.342], [1.639, 8.536, 9.704], [8.052, 7.823, 9.964], [8.889, 7.423, 12.33], [4.967, 3.49, 5.912], [1.839, 7.519, 5.817], [8.116, 8.012, 15.036], [8.409, 1.913, 5.789], [7.998, 6.759, 7.664], [3.024, 1.074, 8.151], [5.888, 5.757, 21.968], [7.0, 4.007, 21.678], [7.188, 0.785, 19.409], [9.721, 0.504, 21.48], [5.592, 7.26, 17.546], [7.33, 2.258, 23.492], [5.449, 5.005, 12.809], [4.521, 2.254, 23.444], [9.72, 4.0, 21.476], [3.224, 0.504, 23.067], [1.366, 0.979, 12.602], [1.752, 0.503, 21.675], [7.001, 0.509, 21.679], [2.749, 0.459, 14.059], [0.636, 2.254, 21.957], [5.723, 2.194, 19.846], [0.638, 9.254, 21.96], [2.079, 9.255, 23.49], [2.079, 2.257, 23.483], [8.476, 4.004, 23.065], [0.638, 5.753, 21.958], [9.927, 3.828, 19.357], [2.812, 4.335, 16.434], [8.744, 1.947, 19.01], [5.889, 9.258, 21.966], [8.921, 2.691, 15.124], [9.891, 7.456, 19.298], [5.762, 5.818, 19.878], [4.472, 0.507, 21.484], [4.336, 4.189, 19.344], [1.048, 5.466, 16.49], [8.475, 0.506, 23.067], [7.332, 5.755, 23.494], [5.624, 1.425, 15.799], [9.773, 2.255, 23.437], [4.522, 5.756, 23.443], [1.75, 7.504, 21.676], [5.885, 2.257, 21.968], [3.83, 1.301, 16.848], [0.206, 5.69, 19.89], [3.224, 7.503, 23.068], [3.222, 4.004, 23.067], [-0.22, 0.511, 19.18], [9.719, 7.503, 21.476], [4.522, 9.254, 23.44], [8.177, 7.275, 18.341], [2.079, 5.754, 23.489], [9.814, 9.765, 14.044], [5.363, 4.439, 17.633], [8.478, 7.504, 23.068], [7.332, 9.26, 23.494], [0.575, 2.214, 19.927], [2.111, 2.406, 17.035], [0.499, 7.044, 17.73], [4.471, 7.504, 21.484], [9.774, 5.752, 23.433], [4.471, 4.004, 21.485], [1.751, 4.006, 21.672], [9.774, 9.249, 23.436], [6.38, 3.16, 15.303], [6.148, 0.481, 17.766], [5.756, 9.371, 19.835], [2.534, 6.927, 16.185], [4.584, 7.664, 19.301], [0.493, 9.156, 19.741], [7.0, 7.508, 21.684], [7.074, 5.594, 18.107], [4.211, 5.876, 16.572], [0.552, 3.835, 17.649], [8.535, 9.858, 18.936], [2.339, 9.404, 15.18], [3.331, 9.048, 18.563], [9.997, 5.865, 13.412], [4.141, 0.612, 18.956], [7.489, 9.036, 17.037], [0.394, 4.607, 14.892], [7.825, 10.163, 13.416], [1.606, 8.883, 17.148], [0.268, 7.346, 14.861], [8.064, 4.944, 13.93], [1.201, 0.636, 17.776], [2.703, 7.546, 13.973], [6.606, 6.633, 13.633], [6.924, 10.501, 15.351], [7.923, 4.93, 16.452], [4.756, 6.69, 14.856], [8.156, 4.56, 19.261], [0.008, 2.548, 13.799], [3.456, 5.952, 18.743], [10.43, 1.246, 10.341], [3.151, 2.671, 18.893], [1.663, 1.868, 15.109]]}, "notes_on_the_results": {"known_limit": "Where our DFT code holds a lanthanide's 4f shell in the core, it uses pslibrary's PAW files with an added f projector. That projector was set by agreement with VASP, so a repeat in VASP isn't wholly independent. "}, "run_times": ["melt and quench of 2 cells with the learned potential PET-MAD, 64 runs (164 atoms): 2,358 to 5,002 s each on 4 vCPUs (AMD EPYC, Intel Xeon).", "r²SCAN relaxation in our DFT code, 128 runs (164 atoms): 153 to 1,364 s each on 16 vCPUs (AMD EPYC, Intel Xeon).", "HSE06 single point in our DFT code, 4 runs (164 atoms): 832 to 1,126 s each on 16 vCPUs (AMD EPYC, Intel Xeon)."]}